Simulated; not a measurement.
{"formula": "In2BiAs", "space_group": "I-42d", "property": "electron–phonon coupling and superconductivity", "method": {"name": "An attempt at harmonic phonons and their coupling to the electrons by linear response in PBEsol, with spin–orbit coupling, and then at the isotropic Eliashberg equations, with an assumed μ* of 0.13, the conventional value (arXiv:cond-mat/9604124), which we take at the phonons' root mean square energy", "program": "dft"}, "notes": ["The second relaxation and the linear response have no dispersion forces.", "The second relaxation has no spin–orbit coupling.", "It's in PBEsol since we don't run r²SCAN's linear response with spin–orbit coupling."], "caution": "Some of these results are doubtful; see the notes after them.", "values": {"electron_phonon_coupling_lambda": null, "superconducting_temperature_K": null}, "structure": {"cell": {"a": 6.406, "c": 12.705}, "sites": [["In", "8d", 0.2818, 0.25, 0.125], ["Bi", "4a", 0, 0, 0], ["As", "4b", 0, 0, 0.5]], "relaxed_in": "r²SCAN+rVV10", "starting_structure": "a calculated one from the Alexandria database"}, "ground_state": {"method": "r²SCAN+rVV10", "program": "dft", "energy_above_hull_meV_per_atom": 20, "magnetic_order": "none"}, "notes_on_the_results": {"notes": ["No value is given. It is a semimetal or a poor metal, with a plasma energy of 0.6 eV in PBEsol, whose few carriers depend too much on the functional and the mesh. There were 2 runs, in which the phonons' mesh, the k-points and the Fermi surface's mesh stood for supercells of the following widths. At 13, 38 and 102 Å, some phonons came out imaginary between the calculated wavevectors. At 18, 36 and 108 Å, the plasma energy was too low, and λ was 0.040.", "The run's numbers follow all the same. They may be far off.", "The DFT code relaxed the crystal again in PBEsol, where its volume is 0.2% larger. Linear response gave its harmonic phonons and their coupling to the electrons, with spin–orbit coupling, on a mesh that stands for a supercell 18 Å wide. The electrons' smearing of 0.4 eV, with which the phonons were calculated, can hide a weak charge-density wave. For the sums over the Fermi surface, the phonons and their coupling were interpolated onto a much denser mesh.", "Coupling: λ = 0.04, with 0.04 states per eV per atom at PBEsol's Fermi level. The phonons that couple have a logarithmic mean of 7.8 meV and a root mean square of 14.9 meV, so λ⟨ω²⟩ = 9 meV². That product goes inversely as the mass of the atoms that move, so it weighs light atoms most, and compares the strength of scattering only between crystals of like masses. The highest phonon is 26.1 meV.", "Phonons under 12.9 meV give half of λ. By wavevector, the 4% of the zone that couples most strongly gives half. The three lowest of the 24 branches give 26%. By the atoms that move, In gives 0.02, Bi gives 0.01 and As gives 0.01.", "Transition: the isotropic Eliashberg equations give none down to 0.1 K with an assumed repulsion of μ* = 0.13, or even 0.10.", "The coupling makes the electrons 1 + λ = 1.04 times as heavy, and with that their heat capacity over the temperature is γ = 0.43 mJ/(mol K²) per formula unit. The bands alone give a plasma energy of E = 0.6 eV and a Fermi speed of v = 0.32 × 10⁶ m/s, in the mean over directions. With no isotropic transition, no gap, penetration depth or coherence length is given.", "With an eighth of the points on the mesh for the Fermi surface, λ comes out 6% lower. That is usually mostly the coarser mesh's own error, and no error bar. The full mesh's density of states is within 3% of the converged one. These numbers are from the run at 18, 36 and 108 Å. At q = (0.5, 0, 0.5) in the reciprocal axes of the cell that is given, where a distortion would double the primitive cell, the phonons are merely interpolated, so an instability there could be missed. Correcting the interpolated phonons on a finer mesh of k-points moves λ by an estimated 19%, so it is rougher than usual.", "The remaining notes are on the crystal's structure and ground state.", "The ground state's bands, in r²SCAN+rVV10, touch or overlap only slightly, and that functional can close a real gap."], "on_the_method": {"known_error": "In our tests on 11 heavy superconductors it gave 0.4 to 3.4 times the measured transition temperatures, and typically 0.8 times. Those runs had passed the checks that this one failed."}}, "run_times": {"this_property": ["PBEsol single point, 2 runs (8 atoms): 4 s (32 k-points) and 10 s (392 k-points) on 4 vCPUs (AMD EPYC).", "PBEsol relaxation (8 atoms, 147 k-points, 3 steps): 7 s on 4 vCPUs (AMD EPYC).", "PBEsol+SOC DFPT electron–phonon coupling with its ground state, Boltzmann resistivity and Eliashberg equations, stopped early after an imaginary phonon (8 atoms, 243 k-points, 9-point q-mesh): 2.3 h on 60 vCPUs (Intel Xeon).", "PBEsol+SOC DFPT electron–phonon coupling with its ground state, Boltzmann resistivity and Eliashberg equations (8 atoms, 128 k-points, 16-point q-mesh, 3,456-point fine k- and q-mesh): 4.0 h on 60 vCPUs (Intel Xeon).", "Together these used 376 vCPU-hours."]}}